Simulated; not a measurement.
{"formula": "Rb3ThPu2Se6", "space_group": "C2/m", "property": "plasma frequency and Fermi velocity", "method": {"name": "r²SCAN+rVV10", "program": "The DFT code and BoltzTraP2 26.3.1", "known_error": "In our tests on 28 metals, its plasma frequencies missed the measured ones by 13% in the median and were mostly too high, most of all in the magnets Fe and FeSn, at 1.7 and 2.6 times the measured."}, "notes": ["BoltzTraP2 interpolated the bands from 1162 irreducible k-points. The sums over the Fermi surface are at 300 K, without spin–orbit coupling. The plasma frequency is Drude's, unscreened. All electrons are taken to have one mean free path λ, which isn't calculated. Correlations that make electrons heavier are left out.", "In reality an actinide's 5f bands are much changed by spin–orbit coupling and by correlation, which are left out, so these figures are only a rough guide wherever those bands reach the Fermi level.", "These are the figures of the magnetic order that is given, and can change much with that order.", "The remaining notes are on the crystal's structure and ground state.", "A partly filled 5f shell has several states in r²SCAN, and a calculation can end in one that is up to 0.1 eV per atom above the lowest, with another gap and another ranking of the magnetic orders. In our tests, r²SCAN's volumes for metals with moments on plutonium ran from 6% too small to 10% too large.", "The ground state's moments on plutonium are the spins alone, without the orbital moments that spin–orbit coupling brings. The real moments on plutonium, and their order, may be quite different, and in many such metals they vanish.", "r²SCAN+rVV10 can give a metal moments that are too large, or that the real one lacks, and can choose the wrong order."], "caution": "Some of these results are doubtful; see the notes after them.", "structure": {"cell": {"a": 7.515, "b": 13.071, "c": 8.274, "beta": 107.71}, "sites": [["Rb", "2a", 0, 0, 0], ["Rb", "4g", 0, 0.3309, 0], ["Th", "2d", 0, 0.5, 0.5], ["Pu", "4h", 0, 0.1665, 0.5], ["Se", "4i", 0.2394, 0, 0.7023], ["Se", "8j", 0.2307, 0.3366, 0.7019]], "relaxed_in": "r²SCAN+rVV10", "starting_structure": "a calculated one from the Alexandria database"}, "values": {"plasma_frequency_eV": 0.46, "rms_fermi_velocity_1e5_m_per_s": 0.53, "resistivity_times_mean_free_path_1e-16_ohm_m2": 141, "lowest_plasma_frequency_eV": 0.18, "highest_plasma_frequency_eV": 0.63, "resistivity_times_mean_free_path_along_best_axis_1e-16_ohm_m2": 75.3, "resistivity_times_mean_free_path_along_worst_axis_1e-16_ohm_m2": 922, "spin_polarisation_of_current_percent": 100}, "ground_state": {"method": "r²SCAN+rVV10", "program": "dft", "energy_above_hull_meV_per_atom": 0, "magnetic_order": "ferromagnetic", "kind_of_order_is_decided_in_this_method": false}, "notes_on_the_results": {"notes": ["The plasma frequency is 0.63 eV along a, 0.45 along b and 0.18 normal to the ab plane, with a root mean square of 0.46.", "The resistivity times λ is 75.3 × 10⁻¹⁶ Ω m² along a, 144 along b and 922 normal to the ab plane, with a harmonic mean of 141.", "The mean plasma frequency is 0.46 eV for the majority spin and 0.00 eV for the minority spin, which add in squares. In these sums the two spins have 0.91 and 0.00 states per eV and atom. With one relaxation time, the current's spin polarisation is 100%, in favour of the majority spin.", "A plasma frequency under 0.2 eV may be mostly the k-mesh's noise.", "The remaining notes are on the crystal's structure and ground state.", "The magnetic order is undecided, since the lowest states are too close to rank with confidence.", "The ground state's Fermi level lies less than 0.1 eV above a gap of about 0.4 eV, with 1 electron between them for every 12 atoms. DFT can miss strong correlation in the 5f bands of plutonium, so the real states at the Fermi level may be quite different."]}, "run_times": {"this_property": ["r²SCAN+rVV10 single point with band energies, 9 runs (12 atoms, 240 k-points, spin-polarised): from 9.8 min (bands at 64 k-points) to 26 min (bands at 387 k-points) on 16 vCPUs, summing to 2.7 h.", "BoltzTraP2, band interpolation and Boltzmann transport, 4 runs (12 atoms, 9 bands): from 2 s (64 irreducible k-points) to 7 s (1,162 irreducible k-points) on 4 vCPUs, summing to 14 s.", "Together these used 42 vCPU-hours."]}}